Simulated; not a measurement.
{"formula": "Mg3PdBi", "space_group": "P2_1/m", "property": "electric field gradients and quadrupole couplings", "method": {"name": "r²SCAN", "program": "our DFT code", "known_error": "In our tests on 74 crystals, 83 quadrupole couplings of various elements lay typically 10% from the measured ones, and within 25% four times in five, though small ones can be far off."}, "notes": ["The gradients are for atoms at rest. Vzz is the tensor's principal value of largest size. A coupling is the size of eQVzz/h, for the isotope's tabulated quadrupole moment Q (Stone, IAEA, INDC(NDS)-0833, 2021, and for Bi arXiv:2503.19488). A site's number counts its element's sites in the structure's order. The gradients are calculated with harder PAW data than usual, which can change the gradients at elements other than Bi by about a tenth.", "Spin–orbit coupling is left out, which can move the gradients at and beside Bi. In our tests it moved some heavy elements' by next to nothing, and Bi's in Bi₂Se₃ by over half.", "The gradient at Pd is what is left of large parts that cancel. In our repeats of gradients over 0.3 × 10²¹ V/m² that passed our other checks, our DFT code's and VASP's sizes differed by over a quarter at 3 of 36 sites of Pd and 12 of 55 of Pt."], "caution": "Some of these results are doubtful; see the notes after them.", "values": {"sites": {"Mg1": {"Vzz_1e21_V_per_m2": 1.57, "asymmetry": 0.89, "isotope": "25Mg", "quadrupole_coupling_size_MHz": 7.55, "highest_NQR_line_MHz": 2.03}, "Mg2": {"Vzz_1e21_V_per_m2": 0.62, "asymmetry": 0.37, "isotope": "25Mg", "quadrupole_coupling_size_MHz": 3.0, "highest_NQR_line_MHz": 0.878}, "Mg3": {"Vzz_1e21_V_per_m2": 1.67, "asymmetry": 0.53, "isotope": "25Mg", "quadrupole_coupling_size_MHz": 8.05, "highest_NQR_line_MHz": 2.3}, "Pd": {"Vzz_1e21_V_per_m2": -2.7, "asymmetry": 0.48, "isotope": "105Pd", "quadrupole_coupling_size_MHz": 43.1, "highest_NQR_line_MHz": 12.4}, "Bi": {"Vzz_1e21_V_per_m2": 40.3, "asymmetry": 0.5, "Vzz_axis": "at 64° to its shortest bond (to Mg)", "isotope": "209Bi", "quadrupole_coupling_size_MHz": 411, "highest_NQR_line_MHz": 67.1}}}, "structure": {"cell": {"a": 7.055, "b": 4.483, "c": 7.093, "beta": 103.05}, "sites": [["Mg", "2e", 0.1481, 0.25, 0.0274], ["Mg", "2e", 0.258, 0.25, 0.4595], ["Mg", "2e", 0.7977, 0.25, 0.2598], ["Pd", "2e", 0.973, 0.25, 0.6547], ["Bi", "2e", 0.6106, 0.25, 0.794]], "relaxed_in": "r²SCAN", "starting_structure": "a calculated one from the Alexandria database"}, "ground_state": {"method": "r²SCAN", "program": "our DFT code", "energy_above_hull_meV_per_atom": 90, "magnetic_order": "none"}, "notes_on_the_results": {"notes": ["By Löwdin's projections, Bi's p orbital along the axis of Vzz holds 1.38 electrons, and the two across it 1.58 each on average. These counts move charge from anions to cations, so they compare only between sites with like neighbours, and to about 0.03 electron. In our tests such counts followed large changes of a gradient, but not always those of about 10%.", "At Mg1, Mg2, Mg3 and Pd, a coarser mesh of k-points may change the gradient by up to a quarter, or by 0.04 × 10²¹ V/m² where it is small.", "Where the asymmetry is near 1, Vzz's sign and axis say little."]}, "run_times": {"this_property": ["Our DFT code, r²SCAN single point with electric field gradients, 2 runs (10 atoms, 800 eV cutoff): 40 s (864 k-points) and 87 s (1,800 k-points) on 16 vCPUs (AMD EPYC).", "Our DFT code, r²SCAN single point (10 atoms, 420 k-points): 20 s on 16 vCPUs (AMD EPYC).", "Together these used 39 vCPU-minutes."]}}